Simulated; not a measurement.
{"formula": "Mg3PdPt2", "space_group": "P4/mmm", "property": "optical response and colour of a metal", "method": {"name": "r²SCAN", "program": "dft", "known_error": "In our tests on 21 metals, its reflectance near 633 nm missed the measured one by 4 percentage points in the median, but by 19 to 28 in copper, TiN and AuAl₂, and in an earlier test by 38 in VN."}, "notes": ["The spectrum is that of independent particles, without local fields or spin–orbit coupling. The free electrons' damping isn't calculated, but taken as 0.1 eV. The transitions between bands are smeared by 0.1 eV, and their lifetimes, which would smooth peaks and dips, are left out.", "A reflectance is a flat surface's at normal incidence, and the colour is that of its mirror reflection in daylight. They and ε are means over polarisations. The film is free-standing and has that mean ε, and the sunlight is AM1.5G. The sphere is far smaller than the wavelength, and a value for a range is a mean over photon energy.", "The lowest plasmon is taken as the first energy at which ε₁ rises through zero with an ε₂ under 2, or under 5 if that zero is sharp. The strongest peak of energy loss can lie far higher. Over 8 eV ε₁ often grazes zero, so the plasmon can be many eV wide, and another zero could have counted. Its energy hasn't been tested against measurement."], "values": {"unscreened_plasma_energy_of_free_electrons_eV": 7.06, "least_unscreened_plasma_energy_over_polarisations_eV": 6.54, "polarisation_of_plasmon_and_onset": "along c", "lowest_plasmon_eV": 15.66, "interband_onset_eV": null, "reflectance_percent": {"450 nm": 60, "550 nm": 61, "633 nm": 67, "650 nm": 67}, "permittivity_at_633_nm": {"ε1": -10, "ε2": 14}, "interband_ε2": {"0.5 eV": 14, "0.75 eV": 22, "1 eV": 25, "1.25 eV": 23, "1.5 eV": 19, "2 eV": 13, "3 eV": 9.2, "5 eV": 4.6}, "plasmonic_quality_−ε1/ε2_at_633_nm": 0.72, "colour_CIELAB": {"L*": 83, "a*": 4, "b*": 2, "C*": 4}, "sunlight_absorbed_by_an_opaque_piece_percent": 30, "daylight_through_a_10_nm_film_percent": 31, "width_of_hyperbolic_range_eV": 0.0, "absorption_of_a_small_sphere_in_water_um2_per_um3": {"400 to 700 nm": 20, "700 to 1350 nm": 4.3}, "mean_interband_ε2_from_800_to_2500_nm": 22}, "structure": {"cell": {"a": 2.995, "c": 10.375}, "sites": [["Mg", "1a", 0, 0, 0], ["Mg", "2g", 0, 0, 0.3322], ["Pd", "1d", 0.5, 0.5, 0.5], ["Pt", "2h", 0.5, 0.5, 0.1674]], "relaxed_in": "r²SCAN", "starting_structure": "a calculated one from the Alexandria database"}, "ground_state": {"method": "r²SCAN", "program": "dft", "energy_above_hull_meV_per_atom": 6, "magnetic_order": "none"}, "notes_on_the_results": {"notes": ["The free electrons' plasma energy is 7.06 eV (6.5 across c and 8.0 along c). The plasmon is given for light polarised along c, where the crystal conducts best. That polarisation's ε₁ first rises through zero at 7.31 eV, but with an ε₂ of 2.6 that is too damped to count as a plasmon. With such a loss a zero counts only if its width is under a fifth of its energy, and this one's width is 4.79 eV. The lowest zero that is sharp, or has little loss, is the plasmon at 15.66 eV.", "Up to 8 eV, the mean ε₂ of the transitions between bands has a local peak of 25 at 1.0 eV. For light polarised along c, the ε₂ of the transitions between bands is already over 1 at 0.3 eV, the lowest energy that is looked at, so no onset is given. A clear window, in which it stays under 1 just above the plasmon, is looked for only where the plasmon lies under 5 eV.", "At 633 nm, by axis, ε is −8.5 + 16i across c and −14 + 10i along c. Depending on the polarisation, it reflects 63% across c and 75% along c, a contrast of 12 points.", "The absorption of a small sphere of it in water has no strong, clear peak between 0.5 and 5 eV, but rises to 93 μm² per μm³ by 5 eV. The sphere's plasmon needs ε₁ near −3.5 and a small ε₂.", "From 7.32 eV to 7.43 eV, ε₁ is negative for one polarisation and positive for another. But to count as hyperbolic it has to be larger in size than ε₂ in both, and no such range is 0.05 eV wide. Within that stretch it comes nearest at 7.37 eV, where ε is −0.06 + 2.6i across c and 0.07 + 2.5i along c."]}, "run_times": {"this_property": ["r²SCAN single point with independent-particle optics (6 atoms, 600 k-points, 44 empty bands, k·p interpolation between the k-points): 9.4 min on 4 vCPUs (AMD EPYC)."]}}